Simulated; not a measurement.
{"molecule": "BH(OH2)", "what": "The cross section and rate for the ionisation of aquahydridoboron by electrons, with its polarisability, in the gas", "formula": "H3BO", "ligands": {"OH2": "aqua"}, "about": "Each species is calculated as one molecule in vacuum, in its lowest form found. Molecules are chosen to fill series, and some have never been made.", "series": ["The ions of MH(OH2), in the gas", "The ions of B(OH2)X, in the gas", "The ions of BHL (L neutral), in the gas", "The ions of BHₙ(OH2), in the gas"], "method": {"structure": "The lowest form found of the neutral, a singlet, from starts that the learned potential OrbMol-v2 proposed. It was relaxed in ωB97X-D3(BJ), in PySCF.", "cross_section": "The binary-encounter-Bethe (BEB) model of Kim and Rudd (Phys. Rev. A 50, 3954), a formula with no fitted constant, on the binding and kinetic energies of Hartree–Fock orbitals from PySCF 2.15.1. Those are in def2-TZVP. The level with the largest share (100%) of the orbital that ωB97X-D3(BJ)'s ion lacks is moved to ωB97M-V's vertical ionisation energy, as is any that lies above that, and the others keep Hartree–Fock's energies, which are often too deep. The rates depend strongly on those levels, so they're rougher than the peak. It's the total over all the ions that a collision gives, but leaves out excitation followed by autoionisation. Orbitals of like energies are listed together.", "on_G₀W₀'s_levels": "The same sum, on ωB97X-D3(BJ)'s orbitals in that basis, with their binding energies from PySCF's G₀W₀ (density-fitted, by analytic continuation), and with no level moved. Each estimates a band of the photoelectron spectrum, without spin–orbit coupling, though beyond about 20 eV a real band often breaks up into satellites. Levels that DFT puts deeper than 40 eV only keep DFT's energies, and are marked so. A level's make-up is Löwdin's, in the free atoms' orbitals.", "dipole_and_polarisability": "ωB97M-V without its VV10 term, in PySCF, with all electrons in x2c-TZVPPall and diffuse functions. The polarisability is the electronic part alone, from the dipole in small static fields."}, "checks_against_measurements": ["On 13 measured peak cross sections of main-group molecules (etchants, CO2 and halides of Si, Ga, Ge and Sn), BEB on Hartree–Fock's levels is off by a mean of 1.54 Å² (20.6%), and it misses the limits that were set beforehand (20% in values, 50% in their differences, and 85% of those with the right sign). Its mean signed error is -9.8%, and its largest is 3.71 Å². Its differences between related molecules are 38% off, and 10 of the 11 that are clearly not zero have the right sign. On those 13, BEB on G₀W₀'s levels is off by 22.7%, and misses the limits too. On 7 more (alcohols, oxides of nitrogen and C2H2), which are too few to judge, the two are off by 12.5% and 20.6%, or 16.1% and 19.5% with a rough value for SiMe4.", "The rates, and the cross sections away from the peak, aren't checked.", "On 240 measured photoelectron bands up to 20 eV, of 50 small closed-shell molecules with no metal (matched in order), G₀W₀ is off by a mean of 0.24 eV (1.6%) and at most 1.0 eV, which passes the limit of 3% that was set beforehand. On 58 measured first bands of closed shells, many with heavy atoms, G₀W₀ is off by a mean of 0.15 eV (1.3%) and at most 0.5 eV, which passes the limit of 3% that was set beforehand. Radicals' aren't checked.", "On 16 measured polarisabilities (of hydrides, halides, three metallocenes and OsO4), ωB97M-V is off by a mean of 0.31 Å³ (3.6%), which passes the limit of 6% that was set beforehand, as do its trends. It had no case like this one, so this counts as unchecked."], "doubts": ["Some of these results are doubtful; see the notes after them."], "vertical_ionisation_energy_eV": {"ωB97M-V": 7.2, "PBE0-D3(BJ)": 6.98, "r²SCAN-D4": 6.85, "B2GP-PLYP-D3(BJ)": 6.99, "CCSD(T)": 7.19}, "Hartree–Fock_orbitals_[binding_eV,kinetic_eV,electrons]": [[7.1, 22.2, 2, "moved to the ionisation energy"], [14.3, 28.8, 2], [17.2, 61.7, 2], [21.6, 49.3, 2], [23.0, 49.7, 2], [40.1, 72.3, 2], [207.1, 297.1, 2], [562.8, 794.3, 2]], "BEB_cross_section_Å²": {"8 eV": 0.288, "10 eV": 1.01, "12 eV": 1.62, "15 eV": 2.33, "20 eV": 3.37, "30 eV": 4.73, "50 eV": 5.67, "70 eV": 5.73, "100 eV": 5.41, "200 eV": 4.16, "500 eV": 2.41, "1000 eV": 1.46}, "its_peak": {"eV": 62, "Å²": 5.76}, "BEB_rate_coefficient_for_Maxwellian_electrons_m³_per_s": {"kT = 2 eV": {"value": 9.7e-16, "with_the_methods'_highest_and_lowest_ionisation_energies": [9.7e-16, 1.3e-15]}, "kT = 3 eV": {"value": 4.3e-15, "with_the_methods'_highest_and_lowest_ionisation_energies": [4.3e-15, 5.3e-15]}, "kT = 5 eV": {"value": 1.7e-14, "with_the_methods'_highest_and_lowest_ionisation_energies": [1.7e-14, 1.9e-14]}, "kT = 10 eV": {"value": 5.7e-14, "with_the_methods'_highest_and_lowest_ionisation_energies": [5.7e-14, 6.2e-14]}}, "on_G₀W₀'s_levels": {"G₀W₀_levels_[binding_eV,kinetic_eV,electrons,make-up]": [[7.1, 23.3, 2, "52% B 2p, 36% B 2s"], [13.8, 30.3, 2, "46% H 1s, 21% B 2s"], [15.6, 61.9, 2, "96% O 2p"], [20.0, 49.9, 2, "69% O 2p"], [21.9, 50.8, 2, "71% O 2p, 26% H 1s"], [35.2, 72.9, 2, "70% O 2s, 22% H 1s"], [186.7, 296.5, 2, "100% B 1s", "DFT's"], [526.3, 793.8, 2, "100% O 1s", "DFT's"]], "BEB_cross_section_Å²": {"8 eV": 0.315, "10 eV": 1.03, "12 eV": 1.64, "15 eV": 2.38, "20 eV": 3.5, "30 eV": 4.98, "50 eV": 5.99, "70 eV": 6.06, "100 eV": 5.72, "200 eV": 4.41, "500 eV": 2.55, "1000 eV": 1.54}, "its_peak": {"eV": 62, "Å²": 6.08}, "BEB_rate_coefficient_for_Maxwellian_electrons_m³_per_s": {"kT = 2 eV": 1e-15, "kT = 3 eV": 4.5e-15, "kT = 5 eV": 1.7e-14, "kT = 10 eV": 5.9e-14}, "agreement": "Its first level, at 7.13 eV, is 1% below ωB97M-V's vertical ionisation energy. Its peak is 6% above that on Hartree–Fock's levels, and its rate at kT = 3 eV is 3% above theirs."}, "in_ωB97M-V": {"dipole_moment_D": 5.72, "mean_polarisability_Å³": 6.27}, "atoms_in_ωB97X-D3(BJ)_Å": "B 0.000 0.000 0.000; H 0.961 -0.229 0.735; O 0.098 1.625 0.111; H 0.708 2.195 0.605; H -0.568 2.112 -0.382", "notes_on_the_results": {"doubts": ["BH(OH2) keeps 1 imaginary mode, of up to 96i cm⁻¹, which pushing the atoms that way didn't remove."]}, "run_times": ["ωB97X-D3(BJ) relaxations of a neutral species, with its vibrations, and its single points in four functionals and with spin–orbit coupling, and its ions at that structure, its Hartree–Fock orbitals and its dipole in small fields, in PySCF (5 atoms): 124 s on 4 vCPUs (AMD EPYC).", "a repeat of a neutral's Hartree–Fock orbitals, in PySCF (5 atoms): 5 s on 16 vCPUs (AMD EPYC).", "ωB97X-D3(BJ) single points of a neutral and its cation, with the neutral's Hartree–Fock orbitals and G0W0 levels, in PySCF (5 atoms): 8 s on 4 vCPUs (AMD EPYC)."]}